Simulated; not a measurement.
{"formula": "In4Sn5Bi", "space_group": "P4/mmm", "property": "Bader charges", "method": {"name": "r²SCAN, with Bader's analysis of the density", "program": "our DFT code", "known_error": "In our tests on over 100 crystals, our DFT code's and VASP's mean charges of an element differed by 0.01 e in the median, and by about 0.3 e at most, in perchlorates, where our DFT code's match a calculation with all the electrons."}, "notes": ["Sites are numbered by element in the order of the structure's list, and are given only where an element's atoms differ by 0.05 e or more.", "A Bader charge is not an oxidation state: in a salt it's usually smaller, and in an alloy it also counts how the atoms share the space.", "Our own script averages the atoms' charges, and gives any maximum of the density on a bond between two like atoms of a non-metal or metalloid to those atoms.", "Electrons between the atoms, as in an electride, count as an atom's unless the density has a maximum there.", "The values leave out spin–orbit coupling.", "The remaining notes are on the crystal's structure and ground state.", "r²SCAN puts grey tin, the reference for Sn, about 0.1 eV per atom too far below white tin, the metal (against the real difference in Mehl et al., arXiv:2010.07168). So a metal's formation energy can be about 0.1 eV too high for each Sn atom, as our fit to measured intermetallics also finds, with a wide scatter. That changes its energy above the hull only where elemental Sn is a competing phase."], "structure": {"cell": {"a": 3.425, "c": 23.349}, "sites": [["In", "2g", 0, 0, 0.0986], ["In", "2g", 0, 0, 0.2941], ["Sn", "1c", 0.5, 0.5, 0], ["Sn", "2h", 0.5, 0.5, 0.1966], ["Sn", "2h", 0.5, 0.5, 0.3924], ["Bi", "1b", 0, 0, 0.5]], "relaxed_in": "r²SCAN", "starting_structure": "a calculated one from the Alexandria database"}, "values": {"mean_charges_e": {"In": 0.09, "Sn": -0.07, "Bi": -0.05}, "charges_of_unlike_sites_e": {"Sn1": -0.11, "Sn2": -0.1, "Sn3": 0.0}, "mean_basin_volumes_Å3": {"In": 25.4, "Sn": 28.3, "Bi": 30.6}}, "ground_state": {"method": "r²SCAN", "program": "our DFT code", "energy_above_hull_meV_per_atom": 165, "magnetic_order": "none"}, "run_times": {"this_property": ["Our DFT code, r²SCAN single point with Bader charges (10 atoms, 392 k-points): 34 s on 4 vCPUs (AMD EPYC)."]}}